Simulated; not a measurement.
{"formula": "YbZn11", "space_group": "I4_1/amd", "property": "Bader charges", "method": {"name": "r²SCAN, with Bader's analysis of the density", "program": "our DFT code", "known_error": "In our tests on over 100 crystals, our DFT code's and VASP's mean charges of an element differed by 0.01 e in the median, and by about 0.3 e at most, in perchlorates, where our DFT code's match a calculation with all the electrons."}, "notes": ["Sites are numbered by element in the order of the structure's list, and are given only where an element's atoms differ by 0.05 e or more.", "A Bader charge is not an oxidation state: in a salt it's usually smaller, and in an alloy it also counts how the atoms share the space.", "Our own script averages the atoms' charges, and gives any maximum of the density on a bond between two like atoms of a non-metal or metalloid to those atoms.", "Electrons between the atoms, as in an electride, count as an atom's unless the density has a maximum there.", "The values leave out spin–orbit coupling.", "The remaining notes are on the crystal's structure and ground state.", "r²SCAN binds trivalent Yb too weakly, by about 0.6 eV for each Yb atom beyond its usual error, and divalent YbCl₂ by 0.4, in our tests against measurement. It also puts Yb's filled 4f levels too high, which narrows the gap of a compound of divalent Yb or closes it."], "values": {"mean_charges_e": {"Yb": 1.41, "Zn": -0.13}, "charges_of_unlike_sites_e": {"Zn1": 0.0, "Zn2": -0.16, "Zn3": -0.13}, "mean_basin_volumes_Å3": {"Yb": 17.2, "Zn": 15.1}}, "structure": {"origin_choice": 2, "cell": {"a": 10.46, "c": 6.702}, "sites": [["Yb", "4a", 0, 0.75, 0.125], ["Zn", "4b", 0, 0.25, 0.375], ["Zn", "8d", 0, 0, 0.5], ["Zn", "32i", 0.1212, 0.0447, 0.1777]], "relaxed_in": "r²SCAN", "starting_structure": "a calculated one from the Materials Project"}, "ground_state": {"method": "r²SCAN", "program": "our DFT code", "energy_above_hull_meV_per_atom": 0, "magnetic_order": "none"}, "notes_on_the_results": {"notes": ["The remaining notes are on the crystal's structure and ground state.", "Spin–orbit coupling takes the ground state's density of states at the Fermi level from 0.21 to 0.34 per eV per atom."]}, "run_times": {"this_property": ["Our DFT code, r²SCAN single point with Bader charges (24 atoms, 256 k-points): 32 s on 16 vCPUs (AMD EPYC)."]}}